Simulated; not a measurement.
{"formula": "CuMn3Cr8S16", "space_group": "R3m", "property": "magnetic ground state among collinear orders", "method": {"name": "r²SCAN", "program": "dft", "known_error": "On metals of V to Ni other than oxides and halides in our tests, it told rightly whether a magnet has a net moment or is an antiferromagnet in 82 of 96, made strong magnets' net moments 14% too large on average, and gave moments to 13 of 22 that have no magnetic order. Its competing phases and elements may have used any of our builds. Put on one zero, their energies agreed within 0.13 meV per atom in nine of ten, but about one magnetic run in fifty ended in another state."}, "notes": ["The moments are spins alone, and a site's is that within a sphere whose radius is about 0.4 of its atom's shortest bond.", "A label such as Mn1 counts that element's sites, in the structure's order.", "The polarisation is averaged over about 0.1 eV.", "Without a U, r²SCAN can turn an insulating sulfide or selenide with moments into a metal, as r²SCAN did GaV₄S₈ in our tests, though most such metals had no gap in HSE06 either.", "r²SCAN can give a metal moments that are too large, or that the real one lacks, and can choose the wrong order."], "caution": "Some of these results are doubtful; see the notes after them.", "values": {"magnetic_order": "ferromagnetic", "kind_of_order_is_decided_in_this_method": false, "net_moment_μB_per_formula_unit": 38.0, "magnetisation_T": 0.87, "site_moments_μB": {"Cu": -0.17, "Mn1": 4.09, "Mn2": 4.1, "Mn3": 4.05, "Cr1": 2.82, "Cr2": 2.88, "Cr3": 2.84, "Cr4": 2.86, "S1": -0.07, "S2": -0.07, "S3": -0.07, "S4": -0.11, "S5": -0.07, "S6": -0.07, "S7": -0.11, "S8": -0.06}, "spin_polarisation_at_fermi_level_percent": 100, "whole_band_gap_of_the_insulating_spin_eV": 1.65, "list_of_orders": [{"order": "parallel spins", "energy_meV_per_magnetic_atom": 0}, {"order": "spins opposed in none of the Cr1–Cr3 pairs at 3.45 Å, none of the Cr2–Cr4 pairs at 3.58 Å, none of the Cr2–Cr3 pairs at 3.59 Å, none of the Cr2–Mn1 pairs at 4.17 Å and all of the Cr2–Mn2 pairs at 4.17 Å", "energy_meV_per_magnetic_atom": 4.5}, {"order": "spins opposed in all of the Cr1–Cr3 pairs at 3.45 Å, none of the Cr2–Cr4 pairs at 3.58 Å, none of the Cr2–Cr3 pairs at 3.59 Å, none of the Cr2–Mn1 pairs at 4.17 Å and none of the Cr2–Mn2 pairs at 4.17 Å", "energy_meV_per_magnetic_atom": 5.9}, {"order": "Cr opposed to Mn (spins opposed in none of the Cr1–Cr3 pairs at 3.45 Å, none of the Cr2–Cr4 pairs at 3.58 Å, none of the Cr2–Cr3 pairs at 3.59 Å, all of the Cr2–Mn1 pairs at 4.17 Å and all of the Cr2–Mn2 pairs at 4.17 Å)", "energy_meV_per_magnetic_atom": 20}]}, "structure": {"cell": {"a": 7.116, "c": 34.762}, "sites": [["Cu", "3a", 0, 0, 0.0001], ["Mn", "3a", 0, 0, 0.1248], ["Mn", "3a", 0, 0, 0.4997], ["Mn", "3a", 0, 0, 0.6247], ["Cr", "3a", 0, 0, 0.3141], ["Cr", "3a", 0, 0, 0.8121], ["Cr", "9b", 0.1655, 0.8345, 0.3943], ["Cr", "9b", 0.1654, 0.8346, 0.8969], ["S", "3a", 0, 0, 0.1933], ["S", "3a", 0, 0, 0.4314], ["S", "3a", 0, 0, 0.6922], ["S", "3a", 0, 0, 0.9339], ["S", "9b", 0.1524, 0.8476, 0.7685], ["S", "9b", 0.1523, 0.8477, 0.2696], ["S", "9b", 0.1768, 0.8232, 0.0219], ["S", "9b", 0.1811, 0.8189, 0.5229]], "relaxed_in": "r²SCAN", "starting_structure": "a calculated one from the Materials Project"}, "ground_state": {"method": "r²SCAN", "program": "dft", "energy_above_hull_meV_per_atom": 5}, "notes_on_the_results": {"notes": ["By their coarse meshes of k-points, the list's energies can be several meV off.", "The magnetic order is undecided, since the lowest states are too close to rank with confidence. One of them has a net moment of 28.0 μB per formula unit, and the values are for another.", "This is the lowest state found from 63 collinear starts. The list's distances and energies, per Mn or Cr atom, are from rougher runs with fewer k-points, on the structure relaxed from parallel spins. With the two compared states relaxed and with the full k-points, the best other state lies 3.7 meV per Mn or Cr atom higher. The list leaves out further states, from +6.0 up.", "The Mn ions lie on a symmetry axis and, by a rough count from the net moment, may have their d level partly filled, and no run started from a Jahn–Teller distortion that alternates from ion to ion. So r²SCAN could have missed a gap that needs such a distortion, or an order of the orbitals or charges.", "The ground state's Fermi level lies about 0.2 eV below a gap of about 1.0 eV, with 1 hole between them for every 28 atoms. It is a half-metal, with its gap in the minority spin."]}}